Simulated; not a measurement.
{"formula": "Zr2Ni2InBi", "space_group": "I-42d", "property": "refractive index and optical absorption", "method": {"name": "r²SCAN by independent particles, moved to HSE06's gap, without excitons, local fields, phonons or spin–orbit coupling", "program": "dft", "known_error": "In our tests on 54 crystals with direct gaps over 1.2 eV, it missed the refractive index measured below the gap by 3% on average, while Abbe numbers were about a quarter too high, and absorption near the edge was often only half the measured."}, "notes": ["If p, d or f levels of Bi form a band edge, spin–orbit coupling mixes them, which can brighten a weak or forbidden transition, though not one that parity forbids.", "The onsets share the error of HSE06's gap. In our tests on eight compounds of Cr, Fe, Co or Ni without moments, HSE06's gap was always wider than the measured one, by 0.5 to 2.3 eV, about as much as it lay above plain r²SCAN's.", "The remaining notes are on the crystal's structure and ground state.", "Without spin–orbit coupling, the gap in r²SCAN of a compound of Pb, Bi or Po can be far wider than the real one, as it is in PbTe and Bi₂Te₃."], "values": {"refractive_index_at_long_wavelengths": 4.71, "electronic_permittivity": 22.2, "refractive_index_at_589_nm": 4.55, "refractive_index_at_589_nm_by_polarisation": {"across c": 4.55, "along c": 4.57}, "birefringence_at_long_wavelengths": 0.005, "birefringence_at_589_nm": 0.019, "abbe_number": null, "onset_of_direct_absorption_at_1_per_μm_eV": 0.73, "onset_above_band_gap_eV": 0.24, "onset_of_direct_absorption_at_10_per_μm_eV": 1.26, "direct_absorption_at_589_nm_per_μm": 47, "efficiency_of_an_ideal_solar_cell_0.5_μm_thick_by_direct_absorption_percent": 12.6}, "structure": {"cell": {"a": 6.171, "c": 12.371}, "sites": [["Zr", "8c", 0, 0, 0.2443], ["Ni", "8d", 0.2502, 0.25, 0.125], ["In", "4a", 0, 0, 0], ["Bi", "4b", 0, 0, 0.5]], "relaxed_in": "r²SCAN", "starting_structure": "a calculated one from the Open Quantum Materials Database"}, "ground_state": {"method": "r²SCAN", "program": "dft", "energy_above_hull_meV_per_atom": 0, "magnetic_order": "none"}, "notes_on_the_results": {"notes": ["Every transition is moved down by 0.04 eV, which makes the least direct gap 0.50 eV, as in HSE06. That is also its band gap.", "The transition across r²SCAN's least direct gap, at Γ, is forbidden or nearly so: its Kane energy 2|p|²/m is under 0.01 eV. The first transition at that point whose mean Kane energy is 1 eV or more lies 1.64 eV higher.", "The polarisations' onsets lie close together: their spread, from where one reaches 1 per μm to where all do, is 0.06 eV.", "Up to 7 eV, the mean ε₂, smoothed, has a peak of 27 at 3.0 eV.", "Light of 589 nm lies above the direct gap, so the index there is the real part of a complex one, which we haven't tested and which can change fast with the wavelength. The mean index doesn't rise from 656 nm to 486, where it is 4.88 and 4.51, so it has no Abbe number.", "Sunlight (AM1.5G) offers 66.8 mA/cm² above the band gap of 0.50 eV, of which a film 500 nm thick on a mirror, with no reflection at its front, absorbs 58.5. With only the radiative loss of a perfect absorber with that gap, a film's efficiency would be 12.6%."]}, "run_times": {"this_property": ["HSE06 single point with band energies (12 atoms, 75 k-points, bands at 5 k-points): 2.4 min on 16 vCPUs (Intel Xeon).", "r²SCAN single point with independent-particle optics, 2 runs (12 atoms, 147 k-points): 38 s (1 k-point for the optics, 58 empty bands) and 11 min (86 empty bands) on 4 vCPUs (AMD EPYC).", "Together these used 86 vCPU-minutes."]}}